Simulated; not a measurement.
{"formula": "Ba2HfVS6", "space_group": "Fm-3m", "property": "magnetic ground state among collinear orders", "method": {"name": "r²SCAN", "program": "dft", "known_error": "On metals of V to Ni other than oxides and halides in our tests, it told rightly whether a magnet has a net moment or is an antiferromagnet in 82 of 96, made strong magnets' net moments 14% too large on average, and gave moments to 13 of 22 that have no magnetic order. Its competing phases and elements may have used any of our builds. Put on one zero, their energies agreed within 0.13 meV per atom in nine of ten, but about one magnetic run in fifty ended in another state."}, "notes": ["The moments are spins alone, and a site's is that within a sphere whose radius is about 0.4 of its atom's shortest bond.", "The values with spin–orbit coupling rest on a further run, with no atom moved and the spins started along c. All the others leave it out.", "The polarisation is averaged over about 0.1 eV.", "Moments that are too large can reverse the polarisation's sign, as they do in iron.", "In our tests r²SCAN made most magnetic metals' net moments too large, a few by over half. A weak moment can be several times too large, and even a large one may not be real.", "Without a U, r²SCAN can turn an insulating sulfide or selenide with moments into a metal, as r²SCAN did GaV₄S₈ in our tests, though most such metals had no gap in HSE06 either."], "caution": "Some of these results are doubtful; see the notes after them.", "values": {"magnetic_order": "ferromagnetic", "kind_of_order_is_decided_in_this_method": true, "net_moment_μB_per_formula_unit": 1.02, "magnetisation_T": 0.051, "site_moments_μB": {"V": 1.16, "S": -0.05}, "spin_polarisation_at_fermi_level_percent": 87, "with_spin_orbit": {"sizes_of_spin_moments_μB": {"V": 1.18}, "net_spin_moment_μB_per_formula_unit": 1.02}, "without_it_on_the_same_k_points": {"sizes_of_spin_moments_μB": {"V": 1.2}, "net_spin_moment_μB_per_formula_unit": 1.02}, "list_of_orders": [{"order": "parallel spins", "energy_meV_per_magnetic_atom": 0}, {"order": "spins opposed in 1/4 of the V–V pairs at 6.88 Å", "energy_meV_per_magnetic_atom": 10.7}, {"order": "spins opposed in half of the V–V pairs at 6.88 Å", "energy_meV_per_magnetic_atom": 18.6}, {"order": "spins opposed in 2/3 of the V–V pairs at 6.88 Å", "energy_meV_per_magnetic_atom": 70}]}, "structure": {"cell": {"a": 9.733}, "sites": [["Ba", "8c", 0.25, 0.25, 0.25], ["Hf", "4a", 0, 0, 0], ["V", "4b", 0.5, 0.5, 0.5], ["S", "24e", 0.2561, 0, 0]], "relaxed_in": "r²SCAN", "starting_structure": "a calculated one from the Alexandria database"}, "ground_state": {"method": "r²SCAN", "program": "dft", "energy_above_hull_meV_per_atom": 99}, "notes_on_the_results": {"notes": ["By their coarse meshes of k-points, the list's energies can be several meV off.", "This is the lowest state found from nine collinear starts. The list's distances and energies, per V, are from rougher runs with fewer k-points, on the structure relaxed from parallel spins. With the full k-points, and relaxed only where that promised a gain, the best other state of short period (spins opposed in half of the pairs at 6.88 Å) lies 9.1 meV per V higher. An order that turns over less often, as with two layers up and two down, or unevenly, as with one spin in four, lies closer to parallel spins, at +7.2 meV per V with the full k-points, but isn't counted as the best other state. The list leaves out the state without moments, which lies at +211.", "The V ions lie on a symmetry axis and, by a rough count from the net moment, may have their d level partly filled. Uniform strains that split it led to no clearly lower state, but no run started from a Jahn–Teller distortion that alternates from ion to ion. So r²SCAN could have missed a gap that needs such a distortion, or an order of the orbitals or charges.", "The minority spin has a gap of 0.62 eV, with the Fermi level within 0.05 eV of its lower edge."]}}